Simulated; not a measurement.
{"formula": "LaZrTe3", "space_group": "C2/m", "property": "Bader charges", "method": {"name": "r²SCAN+rVV10, with Bader's analysis of the density", "program": "our DFT code", "known_error": "In our tests on over 100 crystals, our DFT code's and VASP's mean charges of an element differed by 0.01 e in the median, and by about 0.3 e at most, in perchlorates, where our DFT code's match a calculation with all the electrons."}, "notes": ["Sites are numbered by element in the order of the structure's list, and are given only where an element's atoms differ by 0.05 e or more.", "A Bader charge is not an oxidation state: in a salt it's usually smaller, and in an alloy it also counts how the atoms share the space.", "Our own script averages the atoms' charges, and gives any maximum of the density on a bond between two like atoms of a non-metal or metalloid to those atoms.", "Electrons between the atoms, as in an electride, count as an atom's unless the density has a maximum there.", "The values leave out spin–orbit coupling.", "The remaining notes are on the crystal's structure and ground state.", "r²SCAN+rVV10 can give a metal moments that are too large, or that the real one lacks, and can choose the wrong order."], "caution": "The crystal's structure or ground state is in some doubt; see the notes after the results.", "structure": {"cell": {"a": 15.658, "b": 4.202, "c": 11.575, "beta": 125.22}, "sites": [["La", "4i", 0.0867, 0, 0.4174], ["Zr", "4i", 0.2522, 0, 0.8782], ["Te", "4i", 0.1007, 0, 0.9476], ["Te", "4i", 0.3304, 0, 0.6987], ["Te", "4i", 0.3884, 0, 0.3315]], "relaxed_in": "r²SCAN+rVV10", "starting_structure": "a calculated one from the Alexandria database"}, "values": {"mean_charges_e": {"La": 1.64, "Zr": 1.6, "Te": -1.08}, "charges_of_unlike_sites_e": {"Te1": -1.02, "Te2": -1.05, "Te3": -1.16}, "mean_basin_volumes_Å3": {"La": 23.1, "Zr": 16.2, "Te": 38.8}}, "ground_state": {"method": "r²SCAN+rVV10", "program": "our DFT code", "energy_above_hull_meV_per_atom": 64, "magnetic_order": "antiferromagnetic", "kind_of_order_is_decided_in_this_method": false}, "notes_on_the_results": {"notes": ["The remaining notes are on the crystal's structure and ground state.", "The magnetic order is undecided, since the lowest states are too close to rank with confidence."]}, "run_times": {"this_property": ["Our DFT code, r²SCAN+rVV10 single point with Bader charges (20 atoms, 150 k-points, spin-polarised): 1.8 min on 16 vCPUs (AMD EPYC)."]}}